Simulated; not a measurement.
{"formula": "CsFe2S3", "space_group": "Cmcm", "property": "orbital make-up of the electronic states", "method": {"name": "r²SCAN+rVV10, with Löwdin's projections of the states", "program": "our DFT code", "known_error": "In our tests on 61 crystals, our DFT code and VASP agreed within 0.05 eV on a centre and 1 point on a share nine times in ten, but another choice of orbitals often changes a share by 10 to 60% of itself, and typically moves a centre by 0.1 eV, or by 0.3 for an early metal's d and 0.7 for a metal's p."}, "notes": ["Our DFT code projects the states on free atoms' orbitals, made orthogonal by Löwdin's method, and our own script averages over energy, so counts and shares are approximate.", "A shell's centre is the mean energy of the middle 80% of its filled states, over all its element's atoms, and its marks are the means around their 10% and 90% points. Its count includes its share of the bonds, so a formally empty shell has one too.", "Energies are from the valence-band top, and states are counted down to −12 eV, or −17 for Cs 5p and S 3p. A shell may have gaps between its marks, so its centre is a mean and needn't be a level. Weight in a distant band can pull a mark far out, and the centre too.", "The shares of the highest filled and the lowest empty state are means over any states that are degenerate with them. Those within 0.3 eV can differ, since a flatter band nearby can outweigh that state.", "The rest of the states lies in shells that aren't named, such as most elements' outer s, or in no orbital, as between the atoms. Most metals' empty p shells aren't projected on, so their neighbours' counts and shares take in part of that weight.", "The empty d shell of Cs isn't projected on, so the other atoms' shares take in part of that weight.", "These states are calculated without spin–orbit coupling, which would split Cs 5p.", "The remaining notes are on the crystal's structure and ground state.", "Without a U, the gap in r²SCAN+rVV10 of a compound with moments on an open d shell can be several times too narrow.", "r²SCAN+rVV10 can choose the wrong magnetic order, or give one to a crystal that really has none."], "structure": {"cell": {"a": 9.443, "b": 11.457, "c": 5.501}, "sites": [["Cs", "4c", 0, 0.1656, 0.25], ["Fe", "8e", 0.3594, 0, 0], ["S", "4c", 0, 0.614, 0.25], ["S", "8g", 0.2325, 0.8918, 0.25]], "relaxed_in": "r²SCAN+rVV10", "starting_structure": "a measured one from the Crystallography Open Database"}, "values": {"filled_shells": {"Cs 5p": {"electrons_per_atom": 6.0, "centre_eV": -7.84, "lower_mark_eV": -8.0, "upper_mark_eV": -7.4}, "Fe 3d": {"electrons_per_atom": 6.4, "centre_eV": -3.12, "lower_mark_eV": -5.0, "upper_mark_eV": -0.6}, "S 3p": {"electrons_per_atom": 4.8, "centre_eV": -2.89, "lower_mark_eV": -5.1, "upper_mark_eV": -0.8}}, "shares_within_0.3_eV_of_the_valence_band_top_percent": {"Fe 3d": 68, "S 3p": 26, "the rest": 5}, "shares_within_0.3_eV_of_the_conduction_band_bottom_percent": {"Fe 3d": 75, "S 3p": 18, "the rest": 7}, "shares_of_the_highest_filled_state_percent": {"Fe 3d": 75, "S 3p": 20, "the rest": 5}, "shares_of_the_lowest_empty_state_percent": {"Fe 3d": 74, "S 3p": 19, "the rest": 7}}, "ground_state": {"method": "r²SCAN+rVV10", "program": "our DFT code", "energy_above_hull_meV_per_atom": 0, "magnetic_order": "antiferromagnetic"}, "notes_on_the_results": {"notes": ["The highest energy at which Cs 5p holds most of the states is −7.69 eV, and the next band begins 2.05 eV above that."]}, "run_times": {"this_property": ["Our DFT code, r²SCAN+rVV10 single point with density of states (24 atoms, 60 k-points, 320-point k-mesh for the density of states, spin-polarised): 2.8 min on 16 vCPUs (AMD EPYC)."]}}